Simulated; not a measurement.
{"formula": "Ti2AlN", "space_group": "P6_3/mmc", "property": "the elastic constants, and the bulk, shear and Young's moduli", "method": {"name": "small strains, starting from the crystal as relaxed in r²SCAN+rVV10", "program": "our DFT code", "run_in": "r²SCAN+rVV10", "as_run": ["Our DFT code strained the relaxed crystal, in r²SCAN+rVV10."], "in_general": "The cell is strained slightly along each independent direction, its atoms are relaxed, and the elastic constants are read from the stresses, in the ground state's own method and magnetic order. The moduli are Hill's means for a dense polycrystal at 0 K. They say how a perfect crystal gives at first, and nothing of when it yields or breaks. Our DFT code, VASP or ABINIT gives the forces and stresses, and our own scripts fit the constants to them. Outside our DFT code they also relax the atoms, and they correct VASP's stress for its cutoff."}, "notes": ["Our DFT code strained the relaxed crystal, in r²SCAN+rVV10."], "structure": {"cell": {"a": 2.97, "c": 13.601}, "sites": [["Ti", "4f", "1/3", "2/3", 0.5857], ["Al", "2c", "1/3", "2/3", 0.25], ["N", "2a", 0, 0, 0]], "relaxed_in": "r²SCAN+rVV10", "starting_structure": "a calculated one from the Materials Project"}, "values": {"bulk_modulus_in_GPa": 170, "shear_modulus_in_GPa": 132, "Young's_modulus_in_GPa": 315}, "notes_on_the_results": {"notes": ["Elastic constants in GPa (atoms relaxed under strains of about 2%, x along a and y in the plane of a and b): C₁₁ = 344, C₁₂ = 73.3, C₁₃ = 95.6, C₃₃ = 316, C₄₄ = 140.", "A polycrystal, by Hill's mean: bulk modulus 170 GPa, shear modulus 132 GPa, Young's modulus 315 GPa, Poisson's ratio 0.19."]}, "run_times": {"this_calculation": ["Our DFT code, r²SCAN+rVV10 relaxation in a fixed cell for the elastic constants, 4 runs (8 atoms, 2,645 k-points): from 10 s (3 steps) to 51 s (5 steps) on 16 vCPUs (AMD EPYC), summing to 2.1 min."]}}